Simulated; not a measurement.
{"formula": "GaN", "space_group": "F-43m", "property": "barrier to an ion's migration", "of": {"ion": "N", "charge": -3, "mechanism": "vacancy", "path": "the easiest"}, "method": {"name": "HSE06 in a supercell, on paths from nudged elastic bands in the learned potential PET-MAD", "program": "The DFT code, with UPET 0.3.1 and ASE 3.30 for the paths", "known_error": "In our tests on 21 barriers of charged defects in insulators, nearly all of them vacancies, HSE06 missed the measured one by 0.16 eV on average and was too low in 17, where r²SCAN missed by 0.13 eV; none of those had a charge of over 2, for which supercells err more; the highest of those barriers is about 2.7 eV."}, "notes": ["The barrier is the least energy, above the lowest form of one isolated vacancy, at which the hops that were found join into an endless path. The energy to make the vacancy, its binding to other defects, and zero-point motion are left out.", "The potential's own figures come from structures that the learned potential PET-MAD relaxed and DFT didn't. The potential was trained on r²SCAN, and has no notion of charge.", "HSE06 samples the supercell's whole zone with one special k-point.", "The search follows a limited number of forms and hops, and can miss a lower path.", "Fixed settings of the search for hops, unless a run says otherwise: BFGS relaxes the defect's forms to 0.015 eV/Å or for 150 steps, whichever comes first. Each hop is first relaxed halfway along, in up to 5 of the roomiest ways past the atoms in between. Only hops that may bear on a barrier, and a few more, get a band, by one of those ways. Another way gets one only if its middle lies below that band's top, so a lower way can be missed. A band starts with 5 to 9 images between its ends, and has springs of 1 eV/Å² and the improved tangent. FIRE moves it to 0.3 eV/Å or for 25 steps, and then, with its top image climbing and looser limits for the others, to 0.04 eV/Å or for 80 steps. A band that passes a resting place is split there. A top image that hasn't settled is then moved on its own, by BFGS. A hop is given up if its ends relax to other places, if over 0.12 eV/Å is left on its top image, or if an atom jumps over 2.2 Å between images. In a larger cell BFGS relaxes each form and saddle to 0.01 eV/Å or for 110 steps, with a saddle kept from moving along its band. Any band still running 120 minutes into the search is stopped, and so is any relaxation at 180 minutes.", "Fixed settings of DFT's correction of a hop: it takes up to 10 quasi-Newton steps, which start from the potential's force constants and move no atom over 0.2 Å. They end once the next is predicted to change the energy by under 0.02 eV, or 0.06 after the last that is allowed, and that change is added. A saddle whose first forces reach 0.15 eV/Å (rms) is also tested by a step off it, if any step is left. HSE06 takes its own such steps after the semilocal functional's, from that one's geometry and force constants wherever it has settled the cell.", "The remaining notes are on the crystal's structure and ground state.", "The gap in r²SCAN is typically 20 to 30% too narrow, by our tests."], "caution": "Some of these results are doubtful; see the notes after them.", "values": {"barrier_eV": 2.89, "path_crosses_the_crystal": "in all three directions", "hops_calculated_in_DFT": [{"between": "two N sites", "length_Å": 3.18, "direction": "along ⟨110⟩", "saddle_above_the_lowest_form_eV": 2.89}], "neighbours_of_the_moving_ion": {"at_the_limiting_saddle": "1 Ga at 1.84 Å, 4 more Ga at 2.33 Å and 2 N at 2.68 Å", "nearest_other_atom_there": "Ga at 3.18 Å", "nearest_Ga_there_had_they_not_moved": "1.49 Å", "nearest_Ga_when_it_is_on_its_lattice_site": "4 at 1.95 Å"}, "by_the_learned_potential_alone": {"barrier_without_size_correction_eV": 4.28, "energies_along_the_limiting_hop_without_size_correction_eV": [0.0, 1.05, 2.92, 4.28, 3.1, 1.13, 0.0], "limiting_hop_bows_by_Å": 0.3}}, "structure": {"cell": {"a": 4.498}, "sites": [["Ga", "4a", 0, 0, 0], ["N", "4c", 0.25, 0.25, 0.25]], "relaxed_in": "r²SCAN", "starting_structure": "a calculated one from the Open Quantum Materials Database"}, "ground_state": {"method": "r²SCAN", "program": "dft", "energy_above_hull_meV_per_atom": 7, "magnetic_order": "none"}, "notes_on_the_results": {"notes": ["The supercell has 54 atoms and repeats every 9.5 Å, with the crystal's lattice held. The vacancy is made by removing N³⁻, against a uniform background charge, so no polaron goes with it. A real vacancy may take a lower charge than that. The lattice is r²SCAN's, and HSE06's own could give another barrier. The potential has no notion of charge, so its own energies may be those of another charge.", "The barrier isn't corrected for the strain between the defect and its periodic copies, which is often worth 0.1 eV. The potential's correction, from a cell of 324 atoms (16.5 Å), wasn't applied, since the potential misses HSE06's energy for a form or saddle here by over 0.2 eV. By a sum over point charges, the charge's interaction with its copies makes the barrier too high by about 2.2 eV divided by the static permittivity, which wasn't calculated.", "For comparison, r²SCAN by the DFT code puts the limiting saddle 2.80 eV above the same form of the vacancy, in the same supercell, where HSE06 has 2.89.", "On the vacancy as r²SCAN had relaxed it, HSE06 found forces of 0.14 eV/Å (rms), and took 1 step, which moved atoms by up to 0.03 Å. On the saddle as r²SCAN had relaxed it, HSE06 found forces of 0.06 eV/Å (rms), for which the change from relaxing, under 0.02 eV, was only estimated.", "Of 2 candidate hops, the potential has a finished band for 1. Those with no finished band include one of 4.50 Å along ⟨100⟩, whose roughly relaxed middle lies at 7.16 eV.", "The saddle that limits the potential's easiest path in the larger cell lies there at 4.11 eV, against 4.28 eV in the supercell, so the cell's size may matter more than usual. The potential's own barrier is rough, as any over 3 eV is, since a potential learns few cells that are so squeezed.", "In the supercell the potential has 4.28 eV for the saddle that limits its own easiest path, and on the same structures, with no atom moved, a second potential, PET-OMat, has 3.77 eV.", "The remaining notes are on the crystal's structure and ground state.", "The crystal lies 7 meV per atom above another structure of this formula, one from the Materials Project in space group P6_3mc."]}, "run_times": {"this_property": ["HSE06 single point, 4 runs: from 3 s (2 atoms, 6×6×6 k-mesh) to 27 s (53 atoms, 1 k-point, charged cell) on 16 vCPUs (AMD EPYC), summing to 75 s.", "r²SCAN single point, 12 runs: from 2 s (2 atoms, 6×6×6 k-mesh) to 15 s (53 atoms, 1 k-point, charged cell) on 4 vCPUs, summing to 2.2 min.", "The learned potential PET-MAD, relaxations and nudged elastic bands for a vacancy's hops, then single points of the smaller cell in PET-OMat (53 atoms, at least 1 path, minima and saddles relaxed again with 323 atoms): 3.7 min on 16 vCPUs (AMD EPYC).", "The learned potential PET-MAD, finite-difference Hessian to precondition DFT's steps, 2 runs (53 atoms): 50 s each on 4 vCPUs (AMD EPYC).", "Together these used 94 vCPU-minutes."]}}